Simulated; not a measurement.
{"formula": "YIr4B4", "space_group": "P4_2/n", "property": "electric field gradients and quadrupole couplings", "method": {"name": "r²SCAN", "program": "dft", "known_error": "These runs use's own PAW data, which differ from the ground state's."}, "notes": ["The gradients are for atoms at rest. Vzz is the tensor's principal value of largest size. A coupling is the size of eQVzz/h, for the isotope's tabulated quadrupole moment Q (Stone, IAEA, INDC(NDS)-0833, 2021).", "Spin–orbit coupling is left out, which can move the gradients at and beside Ir. In our tests it moved some heavy elements' by next to nothing, and Bi's in Bi₂Se₃ by over half."], "caution": "Some of these results are doubtful; see the notes after them.", "structure": {"origin_choice": 2, "cell": {"a": 7.604, "c": 3.961}, "sites": [["Y", "2a", 0.25, 0.25, 0.25], ["Ir", "8g", 0.0894, 0.6408, 0.1378], ["B", "8g", 0.0274, 0.9072, 0.1396]], "relaxed_in": "r²SCAN", "starting_structure": "a calculated one from the Materials Project"}, "values": {"sites": {"Y": {"Vzz_1e21_V_per_m2": 6.02, "asymmetry": 0.0}, "Ir": {"Vzz_1e21_V_per_m2": 11.8, "asymmetry": 0.82, "Vzz_axis": "at 57° to its shortest bond (to B)", "isotope": "191Ir", "quadrupole_coupling_size_MHz": 233, "highest_NQR_line_MHz": 129}, "B": {"Vzz_1e21_V_per_m2": 1.32, "asymmetry": 0.69, "isotope": "11B", "quadrupole_coupling_size_MHz": 1.29, "highest_NQR_line_MHz": 0.695}}}, "ground_state": {"method": "r²SCAN", "program": "dft", "energy_above_hull_meV_per_atom": 0, "magnetic_order": "none"}, "notes_on_the_results": {"notes": ["By Löwdin's projections in the DFT code, Ir's d orbitals hold 7.84 electrons, and dxy + dx²−y² − (dxz + dyz)/2 − dz² is −0.18, with z along the axis of Vzz. These counts move charge from anions to cations, so they compare only between sites with like neighbours, and to about 0.03 electron. A positive imbalance makes Vzz more positive, but uneven p orbitals, which aren't counted, often outweigh it.", "The gradient at Ir is less sure than the known error says.", "At Y and B, a coarser mesh of k-points may change the gradient by up to a quarter, or by 0.04 × 10²¹ V/m² where it is small.", "Where the asymmetry is near 1, Vzz's sign and axis say little."]}, "run_times": {"this_property": ["r²SCAN single point with electric field gradients (18 atoms, 792 k-points): 54 s on 4 vCPUs (Intel Xeon).", "r²SCAN single point with electric field gradients on a coarser k-mesh as a check (18 atoms, 400 k-points): 41 s on 4 vCPUs (Intel Xeon).", "r²SCAN single point (18 atoms, 400 k-points): 12 s on 16 vCPUs (AMD EPYC).", "Together these used 9.5 vCPU-minutes."]}}